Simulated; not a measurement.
{"formula": "ZnPtF6", "space_group": "R-3", "property": "point defect", "of": {"defect": "O on F's site"}, "method": {"name": "HSE06 supercell at one k-point, with the atoms held where r²SCAN left them after a search in PBEsol, and corrected for its size", "program": "VASP 6.6.1, with our DFT code for the band gap and the permittivities, and pydefect 0.10.1 for the correction", "known_error": "Only two deep acceptors' levels were checked, which were 0.06 and 0.13 eV deeper than measured."}, "notes": ["Charges from +1 to −1 were calculated, in a supercell of 64 atoms whose images lie 9.9 Å apart. There, at one k-point, VASP relaxed eight defect structures with PBEsol, and then, with r²SCAN, the best at each charge that the defect held. A relaxation stops, often at its first step in the second functional, once it is predicted to gain under 4 meV more in the first or 8 meV in the second, and that gain is counted. One that runs out of steps may have up to 50 meV left. The size correction (after Kumagai and Oba) uses a static permittivity of 5.3 to 6.1 by axis.", "Each charge's spin was chosen in PBEsol, at a k-point that splits degenerate levels, so a higher one may be the true one. Only the nearest neighbours are listed, so longer bonds may be left out.", "In such a compound of Pt, HSE06's gap may be too wide as well as too narrow, and the levels' depths err with it.", "The remaining notes are on the crystal's structure and ground state.", "In our tests on compounds of Rh, Ir, Pd, Pt or Au with oxygen or a halogen, the gap in r²SCAN was typically 30 to 50% narrower than HSE06's, which may itself be too wide.", "With spin–orbit coupling a gap in r²SCAN is usually too narrow, so it needn't be nearer the real one than the gap without."], "caution": "Some of these results are doubtful; see the notes after them.", "values": {"host_band_gap_eV": 4.36, "stable_charges": [1, 0, -1], "transition_levels": [{"charges": "+1/0", "above_valence_band_eV": 0.43, "below_conduction_band_eV": 3.93}, {"charges": "0/-1", "above_valence_band_eV": 3.31, "below_conduction_band_eV": 1.06}]}, "structure": {"cell": {"a": 4.971, "c": 13.79}, "sites": [["Zn", "3a", 0, 0, 0], ["Pt", "3b", 0, 0, 0.5], ["F", "18f", 0.0084, 0.3556, 0.2488]], "relaxed_in": "r²SCAN", "starting_structure": "a measured one from the Crystallography Open Database"}, "ground_state": {"method": "r²SCAN", "program": "our DFT code", "energy_above_hull_meV_per_atom": 0, "magnetic_order": "none"}, "notes_on_the_results": {"notes": ["VASP then ran HSE06 on three of the defect's structures and on the perfect cell, with the atoms held. Those are the states that were stable in r²SCAN or might become so, and the hybrid hasn't tested any other charge. The valence-band top is the perfect cell's highest level, moved by r²SCAN's step from its k-point to the true top, and the gap of 4.4 eV is HSE06's by our DFT code. These values leave out spin–orbit coupling, which narrows the ground state's gap by 0.11 eV.", "As the Fermi level rises through the gap, the defect's charge goes from +1 to 0, then −1. (+1/0) lies 0.43 eV above the valence-band top and 3.93 eV below the conduction-band bottom. (0/−1) lies 3.31 eV above the valence-band top and 1.06 eV below the conduction-band bottom.", "Counting from the valence-band top, the study from r²SCAN's energies, in the same gap, has (+1/0) at 1.05 eV; (0/−1) at 3.17 eV.", "At a charge of −1, it has 1 Zn at 1.87 Å and 1 Pt at 1.91 Å, where F had 1 Pt at 1.95 Å and 1 Zn at 2.02 Å. At a charge of 0, with one unpaired electron and 84% of the atoms' spin on one O, it has 1 Pt at 1.88 Å and 1 Zn at 1.99 Å, where F had 1 Pt at 1.95 Å and 1 Zn at 2.02 Å. At a charge of +1, with two unpaired electrons and 88% of the atoms' spin on one O and one Pt, it has 1 Pt at 1.82 Å and 1 Zn at 2.07 Å, where F had 1 Pt at 1.95 Å and 1 Zn at 2.02 Å.", "At a charge of +1, HSE06 leaves a force of 1.4 eV/Å, net of any in the perfect cell, on an atom, so that state might gain up to some tenths of an eV by relaxing."]}, "run_times": {"this_property": ["Our DFT code, r²SCAN single point (8 atoms, 98 k-points): 3 s on 4 vCPUs (Intel Xeon).", "Our DFT code, HSE06 single point with band energies (8 atoms, 98 k-points, bands at 1 k-point): 16 s on 16 vCPUs (Intel Xeon).", "Our DFT code, r²SCAN single point with band energies (8 atoms, 6×6×6 k-mesh, bands at 4 k-points): 5 s on 4 vCPUs (Intel Xeon).", "Our DFT code, r²SCAN DFPT Γ-point phonons, permittivity and Born charges with their ground state (8 atoms, 196 k-points): 1.9 min on 16 vCPUs (Intel Xeon).", "pydefect, finite-size charge corrections, 9 runs: 2 s each on 4 vCPUs (AMD EPYC), summing to 18 s.", "Its runs, timed or not, include those on the perfect crystal, and the semilocal search for the defect's structures."]}}